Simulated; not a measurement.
{"formula": "BaSrMn2O5", "space_group": "P4/mmm", "property": "band gap", "method": {"name": "HSE06, without phonons or spin–orbit coupling", "program": "dft", "known_error": "In our tests on 44 magnetic insulators of 3d metals, HSE06 missed the measured gap, mostly an edge of absorption, by 0.7 eV on average, and was usually too wide."}, "notes": ["Whether the gap is direct is judged in the zone of the magnetic cell, which is twice as large as the crystal's primitive cell and folds its bands.", "Excitations within a partly filled d shell can absorb light far below this gap.", "The remaining notes are on the crystal's structure and ground state.", "r²SCAN+U can choose the wrong magnetic order, or give one to a crystal that really has none."], "values": {"band_gap_eV": 2.86, "gap_type": "indirect", "least_direct_gap_eV": 3.0, "sizes_of_the_largest_moments_within_atomic_spheres_μB": {"Mn": 3.2}}, "structure": {"cell": {"a": 3.866, "c": 7.925}, "sites": [["Ba", "1a", 0, 0, 0], ["Sr", "1b", 0, 0, 0.5], ["Mn", "2h", 0.5, 0.5, 0.2542], ["O", "1c", 0.5, 0.5, 0], ["O", "4i", 0, 0.5, 0.2871]], "relaxed_in": "r²SCAN+U (U = 1.7 eV on Mn)", "starting_structure": "a calculated one from the Alexandria database"}, "ground_state": {"method": "r²SCAN+U", "program": "dft", "energy_above_hull_meV_per_atom": 29, "band_gap_eV": 1.52, "magnetic_order": "antiferromagnetic"}, "run_times": {"this_property": ["HSE06 single point with band energies (18 atoms, 32 k-points, bands at 1 k-point, spin-polarised): 30 s on 16 vCPUs (AMD EPYC)."]}}